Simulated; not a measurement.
{"formula": "Sr3MgPt3", "space_group": "Cmcm", "property": "Bader charges", "method": {"name": "r²SCAN, with Bader's analysis of the density", "program": "our DFT code", "known_error": "In our tests on over 100 crystals, our DFT code's and VASP's mean charges of an element differed by 0.01 e in the median, and by about 0.3 e at most, in perchlorates, where our DFT code's match a calculation with all the electrons."}, "notes": ["Sites are numbered by element in the order of the structure's list, and are given only where an element's atoms differ by 0.05 e or more.", "A Bader charge is not an oxidation state: in a salt it's usually smaller, and in an alloy it also counts how the atoms share the space.", "Our own script averages the atoms' charges, and gives any maximum of the density on a bond between two like atoms of a non-metal or metalloid to those atoms.", "Electrons between the atoms, as in an electride, count as an atom's unless the density has a maximum there.", "The values leave out spin–orbit coupling."], "values": {"mean_charges_e": {"Sr": 1.31, "Mg": 1.35, "Pt": -1.76}, "charges_of_unlike_sites_e": {"Pt1": -1.52, "Pt2": -1.88}, "mean_basin_volumes_Å3": {"Sr": 20.2, "Mg": 9.7, "Pt": 35.8}}, "structure": {"cell": {"a": 4.416, "b": 11.098, "c": 14.503}, "sites": [["Sr", "4c", 0, 0.0049, 0.25], ["Sr", "8f", 0, 0.2864, 0.1071], ["Mg", "4a", 0, 0, 0], ["Pt", "4c", 0, 0.6984, 0.25], ["Pt", "8f", 0, 0.4229, 0.5858]], "relaxed_in": "r²SCAN", "starting_structure": "a calculated one from the Alexandria database"}, "ground_state": {"method": "r²SCAN", "program": "our DFT code", "energy_above_hull_meV_per_atom": 1, "magnetic_order": "none"}, "run_times": {"this_property": ["Our DFT code, r²SCAN single point with Bader charges (14 atoms, 288 k-points): 17 s on 16 vCPUs (AMD EPYC)."]}}